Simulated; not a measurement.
{"film": "amorphous In–Ga oxide (In:Ga = 1:2)", "defect": "an added H₂ molecule", "series": "H₂ molecules in amorphous In–Ga oxide (In:Ga = 1:2), from site to site", "method": "Plane-wave PAW DFT in our DFT code, at the one k-point (¼, ¼, ¼) and at the film's own fixed lattice. r²SCAN found the structures, with the middle of a smooth cutoff at 330 eV in the searches and then at 540 eV. HSE06, DD-PBE0 and HISS are single points at those structures, at 510 eV. DD-PBE0 has 1/ε∞ = 0.284 of exact exchange, by the film's calculated ε∞, and HISS is a double range-separated hybrid. An even number of electrons was relaxed without spin, and then tested for a lower magnetic state in r²SCAN, but in the hybrids only at saddles with a narrow gap. \"HSE06, relaxed\" is no single point, but has each structure converged again in HSE06. At each charge DFT relaxed starting structures about the site, and for a full shell that stayed there a learned potential proposed more. The lowest form at the site was taken, which needn't be the lowest in the cell. Where hops were searched, it then settled, step by step, into any lower minimum that it reaches with its electrons kept, either over less than 0.2 eV or, if that minimum is no hop away, by a way no higher than its lowest hop. Values are for the settled form unless they say otherwise. Only intact H₂ was searched, and a split pair may lie lower. Its turning is treated as a harmonic vibration, which is crude in a wide void. A formation energy has the Fermi level at the conduction edge, counts O from ½O₂ and H from ½H₂ at rest, and has Kumagai and Oba's correction for a charge's images. A level (q/q′) is the Fermi level at which those charges tie. Levels are counted from the same method's conduction edge in the perfect cell, with its atoms at rest, so a negative one is in the gap and a positive one in the band. That edge is at Γ, from a 2×2×2 mesh. Electrons that spread over more than a quarter of the atoms are the band's, and give no value. Atoms' shares and charges, lengths and harmonic wavenumbers are r²SCAN's. A free energy adds the ideal gas and three modes for each atom that comes or goes, and no other change in the film's vibrations or edges. To see whether the glass itself had relaxed, each full shell's form was undone, with any missing O put back in the best of up to 25 holes. A form one hop away wasn't, and may include such a gain. It's the end of one of the lowest few hops, and others may end lower. In, Ga and Zn count as bonded to O within 2.65, 2.35 and 2.5 Å, and to H within 2.45, 2.2 and 2.25. A bond to O is broken or made if it passes that by 0.15 Å on both sides. Coordinates are in Å from the O, the vacant site, the H or the middle of two H.", "film's_making": "The film is modelled by 8 cubic, periodic and stoichiometric cells of 180 atoms, with no surface and no hydrogen of their own. A learned potential cooled each from a melt, at 10 K/ps from 1,900 to 700 K, at no pressure. r²SCAN relaxed the cells to zero pressure, though a cube keeps a shear stress of about 1 GPa, and aged them: it put a vacancy (neutral, and +2) or a proton at each O, or a hydride beside each metal atom, relaxed, undid that and relaxed again, and kept any form that was over 0.04 eV lower with no O–O or metal–metal bond. A wider search can still find lower ones. A sputtered or ALD film isn't made so, and its structure may differ.", "known_errors": "At 34 sites r²SCAN's search was repeated with twice the effort and another seed. Of their 60 forms, 49 kept their energy within 0.05 eV. Seven came out lower, by up to 0.4 eV (about 30% of r²SCAN's gap), and four higher, by up to 0.75. Forms in five compositions were relaxed again in cells eight times as large, in r²SCAN at the lower cutoff and with no new search. Some bare vacancies then gave their electrons to the band, and fell by 0.4 to 1.5 eV (30% of r²SCAN's gap or more), so the small cell can hold forms that a film wouldn't. They were all three neutral ones whose filled level lay within 0.3 eV of the conduction edge, three of 13 from there to 0.7, and seven of nine at +1 within 0.6, but none of 13 deeper forms. With electrons kept at the defect, 39 levels moved by 0.05 eV (root mean square; 4% of that gap), and 81 formation energies by 0.06, but 20 others, in which more than five atoms move over 0.5 Å, by 0.18 (15%). At the same structures, 16 r²SCAN levels differed in VASP by 0.04 eV, and 40 formation energies by 0.07 (root mean squares; 3 and 5% of the gap). From each method's conduction edge, 29 levels lay on average 0.57 eV higher in r²SCAN than in the RPA with G₀W₀'s edge, and 0.40 higher in HSE06 (19 and 14% of G₀W₀'s gap). DD-PBE0's and HISS's differed from the RPA's by 2 and 5% of it (root mean squares), though their gaps are 17% wider.", "lab_check": "We found no measured energy of H₂ in such a film, so that is unchecked. In crystalline ZnO, r²SCAN's harmonic H–H stretch was 1.4% under the one that measured lines imply.", "cell": {"atoms": "In24 Ga48 O108", "side_Å": 13.11, "film's_density_g/cm³": 5.82}, "site": "cell 7, site 155, an O that was chosen beside its cell's widest void", "cell's_gap_eV": {"r²SCAN": 1.77, "HSE06": 2.87, "DD-PBE0": 3.91, "HISS": 3.87, "HSE06, relaxed": 2.91}, "charges": [{"charge": "0", "starting_structures": "33, of which 7 went to another place or bonding", "hydrogen_is": "H₂", "hydrogen": [{"nearest_O_Å": 2.512, "other_H_Å": 0.744, "Bader_charge_e": -0.03}, {"nearest_O_Å": 2.378, "other_H_Å": 0.744, "Bader_charge_e": 0.02}], "from_the_chosen_site_Å": 2.36, "film's_change": {"furthest_move": "O by 0.19 Å"}, "atoms_within_3.5_Å_xyz": "H -0.11 0.30 -0.19; H 0.11 -0.30 0.19; O 2.31 -0.09 -0.99; O -2.39 -1.01 0.05; O 0.00 -0.98 2.46; O -0.03 0.97 -2.61; In -1.97 -0.24 1.97; Ga 2.61 0.93 0.62; O 1.55 2.38 -0.18; O -1.81 1.83 1.30; O 1.50 1.36 2.07; Ga -1.87 0.18 -2.26; Ga -1.55 -2.47 -0.84; O -1.11 -1.51 -2.39; Ga 1.56 0.03 -2.62; In 0.11 2.76 1.30; O -0.09 -3.18 -0.13; O -2.74 1.56 -1.38", "H's_wavenumbers_cm⁻¹": [4362, 617, 526, 405, 338, 258], "formation_energy_eV": {"r²SCAN": 0.23, "HSE06": 0.33, "DD-PBE0": 0.3, "HISS": 0.21, "HSE06, relaxed": 0.33}, "to_add_for_a_free_energy_eV": {"for its H, against 0.05 bar of H₂": {"100 °C": 0.6, "250 °C": 0.81, "400 °C": 1.01}}}], "note_on_the_runs": "A run of rough relaxations has up to four, with the time of all and the steps of the longest.", "run_times": ["rough r²SCAN relaxations of a search, in our DFT code, 10 runs (180 to 182 atoms): 89 to 971 s each on 4 vCPUs (AMD EPYC, Intel Xeon).", "relaxations with a learned potential, and not DFT (182 atoms): 6 s on one shared H100.", "r²SCAN relaxation and single point, in our DFT code (182 atoms): 435 s on 8 vCPUs (AMD EPYC).", "single points in HSE06, DD-PBE0, HISS, with the search for lower states, in our DFT code (182 atoms): 49 s on one H100.", "HSE06 relaxation and single point, in our DFT code (182 atoms): 28 s on one H100.", "r²SCAN force constants by finite differences, in our DFT code (182 atoms): 376 s on 8 vCPUs (AMD EPYC).", "the molecule H₂ in each method, in our DFT code (2 atoms): 43 s on one H200.", "rough r²SCAN relaxations of a search, in our DFT code (180 atoms): 8 s on one H200.", "r²SCAN relaxation and single point, in our DFT code (180 atoms): 14 s on one H200.", "single points in HSE06, DD-PBE0, HISS, with the search for lower states, in our DFT code (180 atoms): 48 s on one H200.", "HSE06 relaxation and single point, in our DFT code (180 atoms): 20 s on one H200.", "single points in r²SCAN, HSE06, DD-PBE0, HISS, with the search for lower states, in our DFT code (180 atoms): 136 s on one H200.", "single points in HSE06, with the search for lower states, in our DFT code (180 atoms): 41 s on one H200."]}